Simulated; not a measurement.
{"formula": "MgTe2", "space_group": "Pa-3", "property": "electronic permittivity and Born charges", "method": {"name": "HSE06 perturbation theory, with the ions held, on the structure from r²SCAN+rVV10", "program": "dft", "known_error": "In our tests of HSE06 on 19 crystals without moments, the electronic permittivity was typically 2% from the measured one, and at worst 35% too low."}, "notes": ["The indices and the reflectance, at normal incidence, hold well below the gap and above the vibrations, and the polarisability is by Clausius and Mossotti's relation.", "Tensors have x along a and y in the plane of a and b, and a Born tensor is that of the atom at its site's listed position, with a row for each direction of the field.", "The structure's stability wasn't tested in HSE06.", "The values leave out spin–orbit coupling.", "The remaining notes are on the crystal's structure and ground state.", "The gap in r²SCAN+rVV10 is typically 20 to 30% too narrow, by our tests."], "caution": "Some of these results are doubtful; see the notes after them.", "structure": {"cell": {"a": 7.044}, "sites": [["Mg", "4a", 0, 0, 0], ["Te", "8c", 0.3868, 0.3868, 0.3868]], "relaxed_in": "r²SCAN+rVV10", "starting_structure": "a measured one from the Crystallography Open Database"}, "values": {"electronic_permittivity": 8.44, "refractive_index": 2.91, "principal_refractive_indices": [2.906, 2.906, 2.906], "birefringence": 0.0, "reflectance_below_the_gap": 0.238, "electronic_polarisability_Å3_per_formula_unit": 14.9, "electronic_permittivity_tensor": [[8.44, 0, 0], [0, 8.44, 0], [0, 0, 8.44]], "born_charges_e": [{"site": "Mg", "mean": 2.51, "tensor": [[2.51, 0.25, -0.34], [-0.34, 2.51, 0.25], [0.25, -0.34, 2.51]]}, {"site": "Te", "mean": -1.25, "tensor": [[-1.25, 0.39, 0.29], [0.29, -1.25, 0.39], [0.39, 0.29, -1.25]]}]}, "ground_state": {"method": "r²SCAN+rVV10", "program": "dft", "energy_above_hull_meV_per_atom": 0, "magnetic_order": "none"}, "notes_on_the_results": {"notes": ["Where the gap without exact exchange is narrow or closed, as it is here, HSE06's electronic permittivity can be far off."]}, "run_times": {"this_property": ["HSE06 single point (12 atoms, 3×3×3 k-mesh): 34 s on 16 vCPUs (Intel Xeon).", "HSE06 DFPT permittivity and Born charges with their ground state (12 atoms, 3×3×3 k-mesh, 8×8×8 k-mesh for the field's response in a reduced basis, 2×2×2 k-mesh for the exact exchange in that response): 12 min on 32 vCPUs (AMD EPYC).", "Together these used 6.7 vCPU-hours."]}}